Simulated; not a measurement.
{"material": "amorphous Hf₇₇Ba₂₃ oxide", "family": "amorphous high-κ oxides", "design": {"base": "Hf", "second": "Ba", "second_percent": 23, "third": null, "third_percent": 0, "fourth": null, "fourth_percent": 0, "nitrogen": 0}, "nominal_atomic_percent": {"Ba": 8.3, "Hf": 27.8, "O": 63.9}, "method": "One cell of this glass, which learned potentials quenched from the melt and DFT then relaxed. One cell's values scatter about the glass's. Springs kept the hot anions from pairing. So fast a quench leaves more disorder than a real glass has, and the composition may really crystallise or unmix. VASP then calculated the cells in r²SCAN+rVV10 at one k-point, without spin. A cell counts as relaxed if no force is over 0.15 eV/Å. A learned potential proposes how the ions follow a strain or a field, and directions in which it slides are pinned. That can leave one cell's modulus a fifth too high. The moduli are Voigt's averages, an upper bound. Neighbours are counted within 1.32 times the cation's usual distance to its three nearest anions, and their means are over the cations. The mean bond length averages each kind of bond's median. The formation energy is from the elements' crystals and molecules, whose runs had their own cutoff and k-meshes, with no correction. The electrons' responses are plain r²SCAN's. The spectrum is of independent electrons on a finer mesh, with the empty bands raised by HSE06's shift. Tauc's line is fitted where α is 30,000 to 200,000 per cm, and no gap is given where it ends well below the cells' lowest transitions. The index is at 633 nm, from ε∞ in a finite field, with that spectrum's dispersion.", "check_against_measurements": {"summary": "Against measurements on dense films and bulk glasses of oxides and oxynitrides, this method's mean error, and its root-mean-square error in a change, were: density 1% low and 5% (45 cases); Young's modulus 18% low and 21% (29 cases); index 1% high and 3% (34 cases); dielectric constant κ 3% low and 37% (76 cases); Tauc gap 13% low and 23% (31 cases, and 1 with no value). Over amorphous materials of all sorts, they were 1% high and 2% for 50 bond lengths, and 1% high and 13% for 53 coordination numbers. No formation energy or thermal conductivity was compared.", "properties": {"density": {"bar": "met", "least_change_taken_as_resolved": "12%"}, "Young's modulus": {"bar": "missed, with an error in a change of 21% (23% among films), against a bar of 11% and 64% for predicting no change", "least_change_taken_as_resolved": "26%"}, "refractive index": {"bar": "missed, with an error in a change of 4.1% among films, against a bar of 3.5% and 19% for predicting no change", "least_change_taken_as_resolved": "7%"}, "dielectric constant κ": {"bar": "missed, with an error in a change of 37% (45% among films), against a bar of 15% and 90% for predicting no change", "least_change_taken_as_resolved": "57%"}, "Tauc gap": {"bar": "missed, with an error in a change of 23%, against a bar of 9% and 39% for predicting no change", "least_change_taken_as_resolved": "26%"}, "mean bond length": {"bar": "missed, with an error in a change of 2.7% among films, against a bar of 2% and 22% for predicting no change", "least_change_taken_as_resolved": "4%"}, "mean coordination number": {"bar": "missed, with an error in a change of 13% (15% among films), against a bar of 10% and 69% for predicting no change", "least_change_taken_as_resolved": "17%"}}}, "atoms_in_the_cell": {"Ba": 8, "Hf": 28, "O": 64}, "density_g_per_cm3": 8.231, "youngs_modulus_gpa": 95.246, "mean_coordination": 6.278, "mean_bond_length_angstrom": 2.265, "formation_energy_ev_per_atom": -3.654, "static_dielectric_constant": 18.887, "refractive_index": 2.002, "tauc_gap_ev": 5.492, "bulk_modulus_gpa": 80.376, "shear_modulus_gpa": 36.563, "electronic_dielectric_constant": 3.897, "hse06_gap_between_levels_at_gamma_ev": 5.378, "failures": [], "structure_from_the_learned_potential": {"cubic_cell_side_angstrom": 11.306, "positions_angstrom": {"Ba": [[4.707, 10.506, 2.848], [5.794, 10.457, 9.295], [1.653, 5.142, 10.681], [2.644, 9.128, 10.95], [3.082, 6.878, 2.442], [1.612, 10.526, 7.493], [3.652, 4.98, 6.475], [9.573, 10.366, 10.291]], "Hf": [[10.568, 7.552, 0.997], [8.511, 3.856, 5.588], [7.708, 4.767, 1.039], [7.701, 1.055, 4.483], [9.421, 9.321, 6.27], [8.993, 9.976, 2.788], [0.631, 7.155, 6.317], [1.171, 1.443, 4.88], [2.445, 2.281, 1.891], [9.982, 2.04, 2.064], [0.621, 4.646, 3.708], [9.307, 6.25, 9.583], [9.698, 2.979, 10.45], [6.771, 3.42, 8.856], [7.481, 6.629, 7.13], [4.602, 1.198, 6.214], [9.3, 6.575, 3.836], [1.274, 1.177, 10.431], [6.597, 1.454, 0.841], [4.402, 8.529, 6.569], [7.022, 7.706, 1.003], [5.244, 6.63, 9.926], [5.305, 3.521, 3.506], [9.615, 1.427, 7.544], [1.005, 10.591, 2.623], [3.917, 2.559, 9.513], [0.574, 3.564, 7.41], [6.192, 7.104, 4.127]], "O": [[7.827, 5.921, 5.161], [0.118, 1.425, 6.635], [7.587, 0.265, 2.572], [2.483, 8.024, 6.497], [4.408, 2.206, 2.193], [9.448, 6.526, 7.603], [5.662, 11.125, 0.462], [3.112, 0.736, 9.452], [10.052, 4.804, 4.596], [0.486, 10.885, 4.543], [1.194, 3.546, 5.455], [0.69, 10.686, 9.977], [3.564, 6.728, 10.877], [8.112, 1.808, 6.326], [8.378, 2.035, 9.06], [8.001, 4.274, 10.28], [6.711, 3.251, 1.895], [2.673, 1.036, 6.093], [10.799, 8.962, 2.448], [0.96, 5.54, 7.431], [4.498, 10.503, 6.979], [2.413, 0.792, 3.347], [8.569, 1.515, 0.362], [4.276, 2.925, 5.1], [6.046, 8.394, 10.781], [5.276, 2.119, 7.894], [7.611, 6.041, 2.624], [2.438, 9.344, 2.25], [6.178, 5.901, 0.339], [2.364, 3.335, 8.435], [11.258, 2.243, 0.326], [10.375, 0.061, 2.018], [1.439, 6.184, 4.631], [7.278, 6.566, 9.107], [6.924, 3.115, 4.533], [5.807, 0.539, 4.805], [5.019, 4.573, 9.149], [4.996, 5.476, 3.774], [7.678, 8.6, 6.777], [5.809, 2.302, 10.457], [0.479, 2.487, 3.071], [10.291, 7.737, 5.115], [4.919, 8.595, 4.636], [10.304, 7.84, 10.234], [5.579, 6.786, 6.241], [1.103, 7.324, 0.586], [9.229, 2.313, 3.9], [8.558, 9.087, 1.02], [11.159, 8.796, 7.194], [4.669, 8.04, 8.522], [2.133, 4.301, 2.334], [1.773, 0.465, 0.962], [7.294, 4.425, 7.21], [8.805, 6.48, 0.395], [9.903, 3.531, 7.056], [9.498, 3.815, 1.157], [11.076, 2.055, 9.09], [10.751, 6.084, 2.48], [5.6, 7.932, 2.322], [8.051, 8.309, 3.653], [2.728, 2.747, 11.174], [10.577, 4.692, 9.761], [8.895, 10.686, 4.8], [9.351, 10.775, 7.713]]}}, "structure_relaxed_by_dft": {"cubic_cell_side_angstrom": 11.283, "positions_angstrom": {"Ba": [[4.702, 10.479, 2.847], [5.93, 10.445, 9.169], [1.688, 5.203, 10.55], [2.782, 9.205, 10.947], [3.07, 6.867, 2.431], [1.61, 10.502, 7.509], [3.589, 4.971, 6.432], [9.574, 10.314, 10.272]], "Hf": [[10.575, 7.526, 0.987], [8.481, 3.835, 5.556], [7.706, 4.76, 1.021], [7.662, 1.039, 4.476], [9.372, 9.291, 6.263], [8.982, 9.958, 2.794], [0.592, 7.145, 6.342], [1.146, 1.457, 4.898], [2.474, 2.265, 1.914], [9.946, 2.052, 2.066], [0.641, 4.628, 3.739], [9.304, 6.207, 9.526], [9.665, 2.95, 10.43], [6.751, 3.417, 8.833], [7.442, 6.599, 7.089], [4.568, 1.206, 6.209], [9.297, 6.557, 3.829], [1.271, 1.178, 10.428], [6.512, 1.456, 0.868], [4.37, 8.511, 6.544], [7.034, 7.688, 0.96], [5.258, 6.615, 9.884], [5.278, 3.511, 3.476], [9.559, 1.402, 7.529], [1.002, 10.578, 2.639], [3.908, 2.557, 9.521], [0.524, 3.562, 7.463], [6.187, 7.103, 4.097]], "O": [[7.812, 5.899, 5.128], [0.084, 1.402, 6.637], [7.544, 0.243, 2.564], [2.447, 8.014, 6.533], [4.477, 2.109, 2.143], [9.436, 6.525, 7.531], [5.615, 11.099, 0.393], [3.106, 0.734, 9.457], [10.038, 4.794, 4.591], [0.478, 10.858, 4.56], [1.159, 3.542, 5.489], [0.711, 10.645, 10.01], [3.595, 6.762, 10.866], [8.052, 1.789, 6.314], [8.332, 2.029, 9.046], [8.011, 4.281, 10.24], [6.706, 3.278, 1.903], [2.64, 1.056, 6.127], [10.795, 8.945, 2.436], [0.97, 5.534, 7.465], [4.475, 10.487, 6.962], [2.416, 0.806, 3.379], [8.506, 1.545, 0.386], [4.236, 2.91, 5.064], [6.101, 8.386, 10.691], [5.263, 2.11, 7.891], [7.642, 6.076, 2.582], [2.444, 9.338, 2.261], [6.183, 5.891, 0.312], [2.326, 3.309, 8.457], [11.207, 2.206, 0.332], [10.349, 0.073, 2.039], [1.444, 6.168, 4.674], [7.281, 6.52, 9.066], [6.878, 3.096, 4.512], [5.775, 0.52, 4.81], [4.987, 4.58, 9.121], [5.015, 5.466, 3.726], [7.612, 8.585, 6.762], [5.794, 2.355, 10.461], [0.466, 2.5, 3.067], [10.282, 7.746, 5.095], [4.859, 8.559, 4.603], [10.301, 7.795, 10.176], [5.558, 6.77, 6.199], [1.128, 7.34, 0.554], [9.189, 2.322, 3.911], [8.572, 9.052, 1.031], [11.107, 8.796, 7.208], [4.701, 8.018, 8.473], [2.246, 4.252, 2.458], [1.767, 0.481, 0.994], [7.263, 4.415, 7.179], [8.809, 6.459, 0.35], [9.846, 3.497, 7.036], [9.502, 3.826, 1.143], [11.026, 1.996, 9.082], [10.776, 6.067, 2.484], [5.615, 7.938, 2.291], [8.044, 8.302, 3.696], [2.707, 2.762, 11.176], [10.587, 4.628, 9.65], [8.872, 10.667, 4.796], [9.232, 10.733, 7.721]]}}, "run_times": ["melt and quench on the learned potential PET-MAD-S 1.6 (with VASP's single points, to correct its pressure), 6 runs (100 to 102 atoms): 3,721 to 7,865 s each on 4 vCPUs (AMD EPYC, Intel Xeon).", "r²SCAN+rVV10 relaxation in VASP, 6 runs (100 to 102 atoms): 605 to 1,178 s each on 16 vCPUs (AMD EPYC, Intel Xeon).", "r²SCAN response to a field in VASP, 4 runs (100 to 102 atoms): 967 to 2,583 s each on 16 vCPUs (AMD EPYC, Intel Xeon).", "r²SCAN+rVV10 force constants in VASP, 4 runs (100 to 102 atoms): 618 to 1,374 s each on 16 vCPUs (AMD EPYC).", "r²SCAN+rVV10 elastic constants in VASP, 6 runs (100 to 102 atoms): 931 to 1,847 s each on 16 vCPUs (AMD EPYC, Intel Xeon).", "HSE06 levels in VASP, 4 runs (100 to 102 atoms): 389 to 590 s each on 16 vCPUs (AMD EPYC).", "r²SCAN optical spectrum in VASP, 4 runs (100 to 102 atoms): 590 to 1,168 s each on 16 vCPUs (AMD EPYC, Intel Xeon)."]}